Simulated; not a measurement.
{"material": "amorphous In₀.₆Al₀.₄O₁.₅ on GaN", "family": "amorphous insulators on GaN and silicon carbide", "design": {"channel": "GaN", "host": "In", "guest": "Al", "share": 0.4, "nitrogen": 0}, "what": "one periodic stack of amorphous In₀.₆Al₀.₄O₁.₅ and GaN(0001), with two interfaces", "formula": "Al20Ga120In30H18N120O84", "method": "Quenched from the melt with the learned potential PET-MAD, and partly relaxed in r²SCAN with the channel's inner planes held. The barriers use this stack's line-up, HSE06 edges for the channel, and dielectric-dependent PBE0 edges for the vibrating glass. The channel is two mirrored halves, whose backs are capped with hydrogen and face each other across a gap.", "check_against_measurements": {"summary": "Barriers for holes were compared with 18 photoemission values from three groups, mostly of simple oxides on GaN. A change of insulator within one group's values was 0.63 eV off, against 1.03 eV for predicting no change, but among the metal oxides alone it was hardly better than predicting no change. Barriers for electrons failed the same check (1.6 eV off, no better than no change), and oxynitrides, the interface's own dipole and the other properties are unchecked.", "properties": {"barrier for holes": {"bar": "missed, with an error in a change of 0.63 eV, where 0.5 was allowed and predicting no change gives 1.03", "least_change_taken_as_resolved": "0.65 eV"}}, "failed": {"barrier for electrons": "an error in a change of 1.63 eV, against a bar of 0.50 and 1.60 for predicting no change"}}, "known_limit": "Against 12 measured cases on GaN and SiC, ten of this method's conduction edges were within about 0.8 eV, as often high as low. MgO's was about 3 eV too low, and that of an oxide of Al and Ti 1.5 eV too high. So a change in the barrier for electrons between insulators was no better than predicting none.", "caveats": ["By our own rule, a cell is partly crystallised if its cations' strongest Bragg peak is over half a perfect crystal's. Glassy ones have 0.15 to 0.4 of it, and some lie between.", "The hybrid's gaps of these glasses can miss those of real films by about 2 eV either way. Silica's is 9.9 eV against a measured 8.9 (Afanas'ev and Stesmans, 2000), and MgO's barriers on GaN are 2.3 eV for holes and 0.1 for electrons, against a measured 1.2 and 2.8 (Supardan and colleagues, 2019)."], "quench_ps": 13.8, "partly_crystallised": false, "strongest_bragg_peak_of_the_cations": 0.289, "barriers_ev": {"electrons": -0.497, "holes": 1.244}, "r2scan_gap_at_one_k_point_ev": 1.916, "largest_force_left_ev_angstrom": 0.027, "structure_from_learned_potential": {"lattice_angstrom": [[9.567, 5.524, 0.0], [-9.567, 5.524, 0.0], [0.0, 0.0, 47.12]], "sites_fractional": [["Ga", 0.9967, 0.4908, 0.5936], ["Ga", 0.1638, 0.8251, 0.5956], ["Ga", 0.991, 0.9891, 0.596], ["Ga", 0.161, 0.328, 0.5951], ["Ga", 0.3307, 0.6604, 0.5935], ["Ga", 0.3231, 0.1555, 0.5992], ["Ga", 0.4921, 0.4852, 0.5972], ["Ga", 0.6603, 0.8206, 0.5947], ["Ga", 0.498, 0.9934, 0.5965], ["Ga", 0.6655, 0.3274, 0.5956], ["Ga", 0.8311, 0.6582, 0.5941], ["Ga", 0.8329, 0.1562, 0.5952], ["N", 0.1639, 0.6607, 0.581], ["N", 0.3306, 0.9951, 0.5831], ["N", 0.1596, 0.1584, 0.5831], ["N", 0.3311, 0.4929, 0.5816], ["N", 0.4974, 0.8276, 0.5816], ["N", 0.4924, 0.3196, 0.5833], ["N", 0.66, 0.6519, 0.5817], ["N", 0.8271, 0.988, 0.5813], ["N", 0.6659, 0.1595, 0.5825], ["N", 0.8316, 0.4934, 0.581], ["N", 0.9985, 0.8278, 0.5818], ["N", 0.9947, 0.3239, 0.5808], ["Ga", 0.1664, 0.6665, 0.54], ["Ga", 0.3334, 0.0003, 0.5413], ["Ga", 0.1662, 0.1655, 0.5412], ["Ga", 0.3336, 0.499, 0.5404], ["Ga", 0.5001, 0.8333, 0.5403], ["Ga", 0.4986, 0.3313, 0.5414], ["Ga", 0.6653, 0.6641, 0.5405], ["Ga", 0.8328, 0.9986, 0.5403], ["Ga", 0.6667, 0.1657, 0.541], ["Ga", 0.833, 0.4991, 0.5401], ["Ga", 0.0002, 0.8331, 0.5405], ["Ga", 0.9994, 0.3319, 0.54], ["N", 0.0, 0.5, 0.5268], ["N", 0.1667, 0.8333, 0.5268], ["N", 0.0, 0.0, 0.5268], ["N", 0.1667, 0.3333, 0.5268], ["N", 0.3333, 0.6667, 0.5268], ["N", 0.3333, 0.1667, 0.5268], ["N", 0.5, 0.5, 0.5268], ["N", 0.6667, 0.8333, 0.5268], ["N", 0.5, 0.0, 0.5268], ["N", 0.6667, 0.3333, 0.5268], ["N", 0.8333, 0.6667, 0.5268], ["N", 0.8333, 0.1667, 0.5268], ["Ga", 0.0, 0.5, 0.4852], ["Ga", 0.1667, 0.8333, 0.4852], ["Ga", 0.0, 0.0, 0.4852], ["Ga", 0.1667, 0.3333, 0.4852], ["Ga", 0.3333, 0.6667, 0.4852], ["Ga", 0.3333, 0.1667, 0.4852], ["Ga", 0.5, 0.5, 0.4852], ["Ga", 0.6667, 0.8333, 0.4852], ["Ga", 0.5, 0.0, 0.4852], ["Ga", 0.6667, 0.3333, 0.4852], ["Ga", 0.8333, 0.6667, 0.4852], ["Ga", 0.8333, 0.1667, 0.4852], ["N", 0.1667, 0.6667, 0.4716], ["N", 0.3333, 1.0, 0.4716], ["N", 0.1667, 0.1667, 0.4716], ["N", 0.3333, 0.5, 0.4716], ["N", 0.5, 0.8333, 0.4716], ["N", 0.5, 0.3333, 0.4716], ["N", 0.6667, 0.6667, 0.4716], ["N", 0.8333, 1.0, 0.4716], ["N", 0.6667, 0.1667, 0.4716], ["N", 0.8333, 0.5, 0.4716], ["N", 0.0, 0.8333, 0.4716], ["N", 1.0, 0.3333, 0.4716], ["Ga", 0.1667, 0.6667, 0.4301], ["Ga", 0.3333, 1.0, 0.4301], ["Ga", 0.1667, 0.1667, 0.4301], ["Ga", 0.3333, 0.5, 0.4301], ["Ga", 0.5, 0.8333, 0.4301], ["Ga", 0.5, 0.3333, 0.4301], ["Ga", 0.6667, 0.6667, 0.4301], ["Ga", 0.8333, 1.0, 0.4301], ["Ga", 0.6667, 0.1667, 0.4301], ["Ga", 0.8333, 0.5, 0.4301], ["Ga", 0.0, 0.8333, 0.4301], ["Ga", 1.0, 0.3333, 0.4301], ["N", 0.0, 0.5, 0.4165], ["N", 0.1667, 0.8333, 0.4165], ["N", 0.0, 0.0, 0.4165], ["N", 0.1667, 0.3333, 0.4165], ["N", 0.3333, 0.6667, 0.4165], ["N", 0.3333, 0.1667, 0.4165], ["N", 0.5, 0.5, 0.4165], ["N", 0.6667, 0.8333, 0.4165], ["N", 0.5, 0.0, 0.4165], ["N", 0.6667, 0.3333, 0.4165], ["N", 0.8333, 0.6667, 0.4165], ["N", 0.8333, 0.1667, 0.4165], ["Ga", 0.0, 0.5, 0.375], ["Ga", 0.1667, 0.8333, 0.375], ["Ga", 0.0, 0.0, 0.375], ["Ga", 0.1667, 0.3333, 0.375], ["Ga", 0.3333, 0.6667, 0.375], ["Ga", 0.3333, 0.1667, 0.375], ["Ga", 0.5, 0.5, 0.375], ["Ga", 0.6667, 0.8333, 0.375], ["Ga", 0.5, 0.0, 0.375], ["Ga", 0.6667, 0.3333, 0.375], ["Ga", 0.8333, 0.6667, 0.375], ["Ga", 0.8333, 0.1667, 0.375], ["N", 0.1667, 0.6667, 0.3614], ["N", 0.3333, 1.0, 0.3614], ["N", 0.1667, 0.1667, 0.3614], ["N", 0.3333, 0.5, 0.3614], ["N", 0.5, 0.8333, 0.3614], ["N", 0.5, 0.3333, 0.3614], ["N", 0.6667, 0.6667, 0.3614], ["N", 0.8333, 1.0, 0.3614], ["N", 0.6667, 0.1667, 0.3614], ["N", 0.8333, 0.5, 0.3614], ["N", 0.0, 0.8333, 0.3614], ["N", 1.0, 0.3333, 0.3614], ["H", 0.3333, 1.0, 0.3397], ["H", 0.1667, 0.1667, 0.3397], ["H", 0.3333, 0.5, 0.3397], ["H", 0.5, 0.8333, 0.3397], ["H", 0.6667, 0.6667, 0.3397], ["H", 0.6667, 0.1667, 0.3397], ["H", 0.8333, 0.5, 0.3397], ["H", 0.0, 0.8333, 0.3397], ["H", 1.0, 0.3333, 0.3397], ["Ga", 0.0, 0.4937, 0.999], ["Ga", 0.1717, 0.8287, 0.0003], ["Ga", 0.0062, 0.999, 0.0014], ["Ga", 0.1701, 0.3315, 0.0002], ["Ga", 0.3345, 0.6622, 0.0009], ["Ga", 0.3364, 0.1655, 0.0012], ["Ga", 0.5078, 0.4981, 0.9975], ["Ga", 0.6672, 0.8267, 0.9978], ["Ga", 0.5004, 0.9923, 0.9959], ["Ga", 0.6692, 0.3285, 0.0021], ["Ga", 0.8354, 0.6675, 0.0012], ["Ga", 0.834, 0.1592, 0.0019], ["N", 0.1643, 0.6598, 0.014], ["N", 0.3379, 0.998, 0.0125], ["N", 0.1705, 0.1675, 0.0144], ["N", 0.3392, 0.4959, 0.0128], ["N", 0.5018, 0.8298, 0.0128], ["N", 0.5039, 0.3314, 0.0142], ["N", 0.6671, 0.6638, 0.0137], ["N", 0.8353, 0.9926, 0.0133], ["N", 0.6642, 0.1582, 0.0138], ["N", 0.8367, 0.4985, 0.013], ["N", 0.0067, 0.8328, 0.0146], ["N", 0.0024, 0.3298, 0.0138], ["Ga", 0.1659, 0.6657, 0.0551], ["Ga", 0.3348, 0.9997, 0.0544], ["Ga", 0.1672, 0.1671, 0.0555], ["Ga", 0.3349, 0.4995, 0.0545], ["Ga", 0.5008, 0.8338, 0.0543], ["Ga", 0.5005, 0.334, 0.0551], ["Ga", 0.666, 0.6664, 0.0547], ["Ga", 0.8331, 0.998, 0.0549], ["Ga", 0.6651, 0.1644, 0.0549], ["Ga", 0.8344, 0.5002, 0.055], ["Ga", 0.0013, 0.8334, 0.0554], ["Ga", 0.0007, 0.3334, 0.0551], ["N", 0.0, 0.5, 0.0687], ["N", 0.1667, 0.8333, 0.0687], ["N", 0.0, 0.0, 0.0687], ["N", 0.1667, 0.3333, 0.0687], ["N", 0.3333, 0.6667, 0.0687], ["N", 0.3333, 0.1667, 0.0687], ["N", 0.5, 0.5, 0.0687], ["N", 0.6667, 0.8333, 0.0687], ["N", 0.5, 0.0, 0.0687], ["N", 0.6667, 0.3333, 0.0687], ["N", 0.8333, 0.6667, 0.0687], ["N", 0.8333, 0.1667, 0.0687], ["Ga", 0.0, 0.5, 0.1102], ["Ga", 0.1667, 0.8333, 0.1102], ["Ga", 0.0, 0.0, 0.1102], ["Ga", 0.1667, 0.3333, 0.1102], ["Ga", 0.3333, 0.6667, 0.1102], ["Ga", 0.3333, 0.1667, 0.1102], ["Ga", 0.5, 0.5, 0.1102], ["Ga", 0.6667, 0.8333, 0.1102], ["Ga", 0.5, 0.0, 0.1102], ["Ga", 0.6667, 0.3333, 0.1102], ["Ga", 0.8333, 0.6667, 0.1102], ["Ga", 0.8333, 0.1667, 0.1102], ["N", 0.1667, 0.6667, 0.1238], ["N", 0.3333, 1.0, 0.1238], ["N", 0.1667, 0.1667, 0.1238], ["N", 0.3333, 0.5, 0.1238], ["N", 0.5, 0.8333, 0.1238], ["N", 0.5, 0.3333, 0.1238], ["N", 0.6667, 0.6667, 0.1238], ["N", 0.8333, 1.0, 0.1238], ["N", 0.6667, 0.1667, 0.1238], ["N", 0.8333, 0.5, 0.1238], ["N", 0.0, 0.8333, 0.1238], ["N", 1.0, 0.3333, 0.1238], ["Ga", 0.1667, 0.6667, 0.1654], ["Ga", 0.3333, 1.0, 0.1654], ["Ga", 0.1667, 0.1667, 0.1654], ["Ga", 0.3333, 0.5, 0.1654], ["Ga", 0.5, 0.8333, 0.1654], ["Ga", 0.5, 0.3333, 0.1654], ["Ga", 0.6667, 0.6667, 0.1654], ["Ga", 0.8333, 1.0, 0.1654], ["Ga", 0.6667, 0.1667, 0.1654], ["Ga", 0.8333, 0.5, 0.1654], ["Ga", 0.0, 0.8333, 0.1654], ["Ga", 1.0, 0.3333, 0.1654], ["N", 0.0, 0.5, 0.1789], ["N", 0.1667, 0.8333, 0.1789], ["N", 0.0, 0.0, 0.1789], ["N", 0.1667, 0.3333, 0.1789], ["N", 0.3333, 0.6667, 0.1789], ["N", 0.3333, 0.1667, 0.1789], ["N", 0.5, 0.5, 0.1789], ["N", 0.6667, 0.8333, 0.1789], ["N", 0.5, 0.0, 0.1789], ["N", 0.6667, 0.3333, 0.1789], ["N", 0.8333, 0.6667, 0.1789], ["N", 0.8333, 0.1667, 0.1789], ["Ga", 0.0, 0.5, 0.2205], ["Ga", 0.1667, 0.8333, 0.2205], ["Ga", 0.0, 0.0, 0.2205], ["Ga", 0.1667, 0.3333, 0.2205], ["Ga", 0.3333, 0.6667, 0.2205], ["Ga", 0.3333, 0.1667, 0.2205], ["Ga", 0.5, 0.5, 0.2205], ["Ga", 0.6667, 0.8333, 0.2205], ["Ga", 0.5, 0.0, 0.2205], ["Ga", 0.6667, 0.3333, 0.2205], ["Ga", 0.8333, 0.6667, 0.2205], ["Ga", 0.8333, 0.1667, 0.2205], ["N", 0.1667, 0.6667, 0.2341], ["N", 0.3333, 1.0, 0.2341], ["N", 0.1667, 0.1667, 0.2341], ["N", 0.3333, 0.5, 0.2341], ["N", 0.5, 0.8333, 0.2341], ["N", 0.5, 0.3333, 0.2341], ["N", 0.6667, 0.6667, 0.2341], ["N", 0.8333, 1.0, 0.2341], ["N", 0.6667, 0.1667, 0.2341], ["N", 0.8333, 0.5, 0.2341], ["N", 0.0, 0.8333, 0.2341], ["N", 1.0, 0.3333, 0.2341], ["H", 0.3333, 1.0, 0.2557], ["H", 0.1667, 0.1667, 0.2557], ["H", 0.3333, 0.5, 0.2557], ["H", 0.5, 0.8333, 0.2557], ["H", 0.6667, 0.6667, 0.2557], ["H", 0.6667, 0.1667, 0.2557], ["H", 0.8333, 0.5, 0.2557], ["H", 0.0, 0.8333, 0.2557], ["H", 1.0, 0.3333, 0.2557], ["O", 0.2841, 0.3833, 0.8136], ["O", 0.6526, 0.6112, 0.6751], ["O", 0.8148, 0.9553, 0.7357], ["O", 0.9683, 0.6391, 0.7839], ["O", 0.0009, 0.4019, 0.856], ["O", 0.5296, 0.7917, 0.7462], ["In", 0.4008, 0.1145, 0.7091], ["O", 0.0559, 0.9146, 0.8662], ["O", 0.21, 0.5671, 0.9141], ["O", 0.6522, 0.781, 0.6327], ["Al", 0.6249, 0.1916, 0.8337], ["O", 0.172, 0.7646, 0.8326], ["O", 0.5038, 0.2736, 0.9129], ["O", 0.8345, 0.1299, 0.6341], ["Al", 0.9258, 0.9622, 0.879], ["In", 0.7563, 0.5441, 0.7698], ["In", 0.6372, 0.9229, 0.7094], ["O", 0.4801, 0.0331, 0.8529], ["In", 0.5499, 0.1404, 0.7667], ["O", 0.9516, 0.9551, 0.6356], ["O", 0.6712, 0.3199, 0.9621], ["O", 0.751, 0.212, 0.9153], ["Al", 0.8616, 0.4067, 0.7204], ["O", 0.8084, 0.8794, 0.6801], ["O", 0.9744, 0.386, 0.7665], ["Al", 0.0548, 0.7856, 0.8889], ["O", 0.9799, 0.7581, 0.686], ["Al", 0.1596, 0.4804, 0.946], ["O", 0.6622, 0.8209, 0.9589], ["O", 0.4155, 0.3239, 0.698], ["O", 0.7151, 0.098, 0.7783], ["O", 0.7603, 0.752, 0.7875], ["Al", 0.5199, 0.3268, 0.9483], ["O", 0.5466, 0.1923, 0.679], ["O", 0.1497, 0.6242, 0.6776], ["O", 0.5282, 0.5117, 0.8395], ["O", 0.5391, 0.4277, 0.7764], ["In", 0.4338, 0.3197, 0.8127], ["O", 0.5041, 0.0072, 0.7282], ["O", 0.2894, 0.6336, 0.9636], ["O", 0.8189, 0.1578, 0.9635], ["Al", 0.812, 0.2992, 0.9473], ["In", 0.707, 0.7076, 0.8299], ["O", 0.1626, 0.8175, 0.635], ["O", 0.0616, 0.1276, 0.6811], ["In", 0.7382, 0.726, 0.9297], ["O", 0.7481, 0.1366, 0.8488], ["O", 0.9928, 0.3546, 0.7116], ["Al", 0.8916, 0.0501, 0.6613], ["In", 0.5253, 0.4174, 0.8815], ["Al", 0.4031, 0.8446, 0.7475], ["O", 0.9684, 0.813, 0.9162], ["O", 0.7707, 0.3309, 0.8126], ["O", 0.0188, 0.1452, 0.8659], ["O", 0.9754, 0.6072, 0.8813], ["In", 0.1539, 0.3657, 0.7803], ["In", 0.341, 0.7487, 0.8109], ["O", 0.6651, 0.609, 0.8948], ["O", 0.2795, 0.4818, 0.6775], ["O", 0.8635, 0.7171, 0.9641], ["O", 0.153, 0.3473, 0.6336], ["In", 0.1488, 0.0232, 0.7647], ["In", 0.5645, 0.1397, 0.8937], ["Al", 0.7744, 0.7546, 0.6525], ["Al", 0.06, 0.574, 0.7651], ["Al", 0.1999, 0.2109, 0.8758], ["Al", 0.3538, 0.4906, 0.844], ["O", 0.3952, 0.9064, 0.781], ["O", 0.2477, 0.9217, 0.6909], ["Al", 0.1853, 0.1783, 0.9458], ["O", 0.8412, 0.6614, 0.6334], ["O", 0.7885, 0.0998, 0.6871], ["O", 0.1177, 0.9362, 0.8045], ["O", 0.4937, 0.1725, 0.8078], ["O", 0.461, 0.4484, 0.6364], ["Al", 0.0268, 0.8472, 0.9504], ["O", 0.6924, 0.6005, 0.7328], ["O", 0.2047, 0.5888, 0.7844], ["O", 0.5466, 0.4894, 0.9597], ["O", 0.7232, 0.3428, 0.747], ["O", 0.167, 0.3267, 0.9591], ["Al", 0.8524, 0.2619, 0.7903], ["In", 0.612, 0.9209, 0.8584], ["In", 0.688, 0.8902, 0.7772], ["O", 0.8226, 0.9387, 0.9102], ["O", 0.9845, 0.444, 0.9586], ["O", 0.2759, 0.1338, 0.6386], ["In", 0.6843, 0.1634, 0.6555], ["O", 0.4911, 0.9632, 0.9569], ["In", 0.6954, 0.9961, 0.9334], ["O", 0.0161, 0.4886, 0.6323], ["O", 0.6908, 0.3374, 0.6339], ["O", 0.238, 0.7324, 0.7326], ["O", 0.1665, 0.8244, 0.9607], ["In", 0.8513, 0.4689, 0.8502], ["O", 0.4692, 0.7857, 0.6842], ["O", 0.7787, 0.8787, 0.8556], ["O", 0.9725, 0.2319, 0.8094], ["O", 0.0491, 0.8624, 0.7359], ["O", 0.2285, 0.82, 0.8953], ["O", 0.3155, 0.3951, 0.8758], ["In", 0.947, 0.5863, 0.6597], ["In", 0.606, 0.402, 0.6688], ["In", 0.2666, 0.2926, 0.6624], ["O", 0.5399, 0.9301, 0.9004], ["In", 0.2616, 0.9829, 0.8422], ["O", 0.059, 0.0155, 0.9628], ["Al", 0.1691, 0.5053, 0.6497], ["O", 0.1816, 0.1541, 0.9104], ["O", 0.8032, 0.4326, 0.6869], ["In", 0.3209, 0.798, 0.9326], ["In", 0.3355, 0.8312, 0.6598], ["O", 0.3471, 0.2056, 0.9623], ["O", 0.5626, 0.8149, 0.8179], ["In", 0.4828, 0.6335, 0.6591], ["O", 0.9872, 0.5836, 0.7305], ["Al", 0.1064, 0.7641, 0.7139], ["Al", 0.0225, 0.7544, 0.8134], ["In", 0.4721, 0.452, 0.7359], ["In", 0.1152, 0.9497, 0.6597], ["O", 0.5039, 0.9875, 0.6355], ["Al", 0.9389, 0.2263, 0.8461], ["O", 0.6389, 0.3182, 0.8612], ["O", 0.3595, 0.139, 0.751], ["In", 0.2027, 0.5347, 0.7135], ["O", 0.291, 0.4591, 0.7425], ["O", 0.3222, 0.6525, 0.6331], ["O", 0.8619, 0.6496, 0.8319], ["O", 0.3136, 0.1854, 0.8514], ["In", 0.8453, 0.7901, 0.7172], ["O", 0.3268, 0.6314, 0.8482], ["In", 0.1575, 0.5958, 0.8743], ["In", 0.9735, 0.1608, 0.7205], ["O", 0.0935, 0.1746, 0.7564]]}, "structure_after_r2scan": {"lattice_angstrom": [[9.567, 5.524, 0.0], [-9.567, 5.524, 0.0], [0.0, 0.0, 47.12]], "sites_fractional": [["Ga", 0.9969, 0.497, 0.5941], ["Ga", 0.1638, 0.8313, 0.5955], ["Ga", 0.9908, 0.9954, 0.5959], ["Ga", 0.1617, 0.3351, 0.5951], ["Ga", 0.3318, 0.6672, 0.5933], ["Ga", 0.3241, 0.1628, 0.5988], ["Ga", 0.4932, 0.4925, 0.5972], ["Ga", 0.6608, 0.8271, 0.5943], ["Ga", 0.4991, 0.0007, 0.5965], ["Ga", 0.6661, 0.3347, 0.5951], ["Ga", 0.831, 0.6646, 0.5944], ["Ga", 0.8327, 0.1623, 0.595], ["N", 0.1643, 0.6665, 0.5811], ["N", 0.3309, 0.001, 0.5832], ["N", 0.1597, 0.1646, 0.5832], ["N", 0.3322, 0.4993, 0.5816], ["N", 0.4982, 0.8346, 0.5815], ["N", 0.4927, 0.3264, 0.5832], ["N", 0.6606, 0.6581, 0.5817], ["N", 0.8276, 0.9943, 0.5812], ["N", 0.6663, 0.1661, 0.5824], ["N", 0.8329, 0.5005, 0.5811], ["N", 0.9985, 0.8338, 0.5819], ["N", 0.995, 0.3302, 0.5809], ["Ga", 0.1663, 0.667, 0.54], ["Ga", 0.3334, 0.0009, 0.5413], ["Ga", 0.166, 0.1663, 0.5412], ["Ga", 0.3338, 0.4998, 0.5404], ["Ga", 0.5001, 0.8342, 0.5402], ["Ga", 0.4984, 0.3322, 0.5413], ["Ga", 0.6654, 0.6648, 0.5405], ["Ga", 0.833, 0.9994, 0.5401], ["Ga", 0.6667, 0.1665, 0.5408], ["Ga", 0.8334, 0.5002, 0.5401], ["Ga", 0.0001, 0.8337, 0.5405], ["Ga", 0.9994, 0.3329, 0.54], ["N", 0.0, 0.5, 0.5268], ["N", 0.1667, 0.8333, 0.5268], ["N", 0.0, 0.0, 0.5268], ["N", 0.1667, 0.3333, 0.5268], ["N", 0.3333, 0.6667, 0.5268], ["N", 0.3333, 0.1667, 0.5268], ["N", 0.5, 0.5, 0.5268], ["N", 0.6667, 0.8333, 0.5268], ["N", 0.5, 0.0, 0.5268], ["N", 0.6667, 0.3333, 0.5268], ["N", 0.8333, 0.6667, 0.5268], ["N", 0.8333, 0.1667, 0.5268], ["Ga", 0.0, 0.5, 0.4852], ["Ga", 0.1667, 0.8333, 0.4852], ["Ga", 0.0, 0.0, 0.4852], ["Ga", 0.1667, 0.3333, 0.4852], ["Ga", 0.3333, 0.6667, 0.4852], ["Ga", 0.3333, 0.1667, 0.4852], ["Ga", 0.5, 0.5, 0.4852], ["Ga", 0.6667, 0.8333, 0.4852], ["Ga", 0.5, 0.0, 0.4852], ["Ga", 0.6667, 0.3333, 0.4852], ["Ga", 0.8333, 0.6667, 0.4852], ["Ga", 0.8333, 0.1667, 0.4852], ["N", 0.1667, 0.6667, 0.4716], ["N", 0.3333, 1.0, 0.4716], ["N", 0.1667, 0.1667, 0.4716], ["N", 0.3333, 0.5, 0.4716], ["N", 0.5, 0.8333, 0.4716], ["N", 0.5, 0.3333, 0.4716], ["N", 0.6667, 0.6667, 0.4716], ["N", 0.8333, 1.0, 0.4716], ["N", 0.6667, 0.1667, 0.4716], ["N", 0.8333, 0.5, 0.4716], ["N", 0.0, 0.8333, 0.4716], ["N", 1.0, 0.3333, 0.4716], ["Ga", 0.1667, 0.6667, 0.4301], ["Ga", 0.3333, 1.0, 0.4301], ["Ga", 0.1667, 0.1667, 0.4301], ["Ga", 0.3333, 0.5, 0.4301], ["Ga", 0.5, 0.8333, 0.4301], ["Ga", 0.5, 0.3333, 0.4301], ["Ga", 0.6667, 0.6667, 0.4301], ["Ga", 0.8333, 1.0, 0.4301], ["Ga", 0.6667, 0.1667, 0.4301], ["Ga", 0.8333, 0.5, 0.4301], ["Ga", 0.0, 0.8333, 0.4301], ["Ga", 1.0, 0.3333, 0.4301], ["N", 0.0, 0.5, 0.4165], ["N", 0.1667, 0.8333, 0.4165], ["N", 0.0, 0.0, 0.4165], ["N", 0.1667, 0.3333, 0.4165], ["N", 0.3333, 0.6667, 0.4165], ["N", 0.3333, 0.1667, 0.4165], ["N", 0.5, 0.5, 0.4165], ["N", 0.6667, 0.8333, 0.4165], ["N", 0.5, 0.0, 0.4165], ["N", 0.6667, 0.3333, 0.4165], ["N", 0.8333, 0.6667, 0.4165], ["N", 0.8333, 0.1667, 0.4165], ["Ga", 0.0, 0.5, 0.375], ["Ga", 0.1667, 0.8333, 0.375], ["Ga", 0.0, 0.0, 0.375], ["Ga", 0.1667, 0.3333, 0.375], ["Ga", 0.3333, 0.6667, 0.375], ["Ga", 0.3333, 0.1667, 0.375], ["Ga", 0.5, 0.5, 0.375], ["Ga", 0.6667, 0.8333, 0.375], ["Ga", 0.5, 0.0, 0.375], ["Ga", 0.6667, 0.3333, 0.375], ["Ga", 0.8333, 0.6667, 0.375], ["Ga", 0.8333, 0.1667, 0.375], ["N", 0.1667, 0.6667, 0.3614], ["N", 0.3333, 1.0, 0.3614], ["N", 0.1667, 0.1667, 0.3614], ["N", 0.3333, 0.5, 0.3614], ["N", 0.5, 0.8333, 0.3614], ["N", 0.5, 0.3333, 0.3614], ["N", 0.6667, 0.6667, 0.3614], ["N", 0.8333, 1.0, 0.3614], ["N", 0.6667, 0.1667, 0.3614], ["N", 0.8333, 0.5, 0.3614], ["N", 0.0, 0.8333, 0.3614], ["N", 1.0, 0.3333, 0.3614], ["H", 0.3333, 1.0, 0.3397], ["H", 0.1667, 0.1667, 0.3397], ["H", 0.3333, 0.5, 0.3397], ["H", 0.5, 0.8333, 0.3397], ["H", 0.6667, 0.6667, 0.3397], ["H", 0.6667, 0.1667, 0.3397], ["H", 0.8333, 0.5, 0.3397], ["H", 0.0, 0.8333, 0.3397], ["H", 1.0, 0.3333, 0.3397], ["Ga", 0.0015, 0.5009, 0.9998], ["Ga", 0.1724, 0.8345, 0.0012], ["Ga", 0.0079, 0.0071, 0.0015], ["Ga", 0.1707, 0.3386, 0.0006], ["Ga", 0.3364, 0.6685, 0.0014], ["Ga", 0.3372, 0.1715, 0.0008], ["Ga", 0.5074, 0.5047, 0.998], ["Ga", 0.6695, 0.8346, 0.9971], ["Ga", 0.502, 0.9987, 0.9963], ["Ga", 0.669, 0.3343, 0.0021], ["Ga", 0.8355, 0.6737, 0.0005], ["Ga", 0.8349, 0.1667, 0.0015], ["N", 0.1661, 0.6658, 0.0144], ["N", 0.3393, 0.0042, 0.0126], ["N", 0.1725, 0.1743, 0.0144], ["N", 0.3395, 0.5018, 0.0132], ["N", 0.5043, 0.8361, 0.0127], ["N", 0.504, 0.3367, 0.0141], ["N", 0.6686, 0.6712, 0.0134], ["N", 0.8368, 0.0003, 0.013], ["N", 0.6652, 0.1645, 0.0137], ["N", 0.8371, 0.5049, 0.013], ["N", 0.007, 0.8391, 0.0144], ["N", 0.003, 0.3356, 0.014], ["Ga", 0.1662, 0.6663, 0.0554], ["Ga", 0.3352, 0.0009, 0.0545], ["Ga", 0.1676, 0.168, 0.0555], ["Ga", 0.3348, 0.5001, 0.0548], ["Ga", 0.5015, 0.8346, 0.0543], ["Ga", 0.5004, 0.3344, 0.0552], ["Ga", 0.6663, 0.6675, 0.0546], ["Ga", 0.833, 0.999, 0.0547], ["Ga", 0.6651, 0.1652, 0.0549], ["Ga", 0.8344, 0.5012, 0.0549], ["Ga", 0.001, 0.834, 0.0554], ["Ga", 0.0006, 0.3338, 0.0553], ["N", 0.0, 0.5, 0.0687], ["N", 0.1667, 0.8333, 0.0687], ["N", 0.0, 0.0, 0.0687], ["N", 0.1667, 0.3333, 0.0687], ["N", 0.3333, 0.6667, 0.0687], ["N", 0.3333, 0.1667, 0.0687], ["N", 0.5, 0.5, 0.0687], ["N", 0.6667, 0.8333, 0.0687], ["N", 0.5, 0.0, 0.0687], ["N", 0.6667, 0.3333, 0.0687], ["N", 0.8333, 0.6667, 0.0687], ["N", 0.8333, 0.1667, 0.0687], ["Ga", 0.0, 0.5, 0.1102], ["Ga", 0.1667, 0.8333, 0.1102], ["Ga", 0.0, 0.0, 0.1102], ["Ga", 0.1667, 0.3333, 0.1102], ["Ga", 0.3333, 0.6667, 0.1102], ["Ga", 0.3333, 0.1667, 0.1102], ["Ga", 0.5, 0.5, 0.1102], ["Ga", 0.6667, 0.8333, 0.1102], ["Ga", 0.5, 0.0, 0.1102], ["Ga", 0.6667, 0.3333, 0.1102], ["Ga", 0.8333, 0.6667, 0.1102], ["Ga", 0.8333, 0.1667, 0.1102], ["N", 0.1667, 0.6667, 0.1238], ["N", 0.3333, 1.0, 0.1238], ["N", 0.1667, 0.1667, 0.1238], ["N", 0.3333, 0.5, 0.1238], ["N", 0.5, 0.8333, 0.1238], ["N", 0.5, 0.3333, 0.1238], ["N", 0.6667, 0.6667, 0.1238], ["N", 0.8333, 1.0, 0.1238], ["N", 0.6667, 0.1667, 0.1238], ["N", 0.8333, 0.5, 0.1238], ["N", 0.0, 0.8333, 0.1238], ["N", 1.0, 0.3333, 0.1238], ["Ga", 0.1667, 0.6667, 0.1654], ["Ga", 0.3333, 1.0, 0.1654], ["Ga", 0.1667, 0.1667, 0.1654], ["Ga", 0.3333, 0.5, 0.1654], ["Ga", 0.5, 0.8333, 0.1654], ["Ga", 0.5, 0.3333, 0.1654], ["Ga", 0.6667, 0.6667, 0.1654], ["Ga", 0.8333, 1.0, 0.1654], ["Ga", 0.6667, 0.1667, 0.1654], ["Ga", 0.8333, 0.5, 0.1654], ["Ga", 0.0, 0.8333, 0.1654], ["Ga", 1.0, 0.3333, 0.1654], ["N", 0.0, 0.5, 0.1789], ["N", 0.1667, 0.8333, 0.1789], ["N", 0.0, 0.0, 0.1789], ["N", 0.1667, 0.3333, 0.1789], ["N", 0.3333, 0.6667, 0.1789], ["N", 0.3333, 0.1667, 0.1789], ["N", 0.5, 0.5, 0.1789], ["N", 0.6667, 0.8333, 0.1789], ["N", 0.5, 0.0, 0.1789], ["N", 0.6667, 0.3333, 0.1789], ["N", 0.8333, 0.6667, 0.1789], ["N", 0.8333, 0.1667, 0.1789], ["Ga", 0.0, 0.5, 0.2205], ["Ga", 0.1667, 0.8333, 0.2205], ["Ga", 0.0, 0.0, 0.2205], ["Ga", 0.1667, 0.3333, 0.2205], ["Ga", 0.3333, 0.6667, 0.2205], ["Ga", 0.3333, 0.1667, 0.2205], ["Ga", 0.5, 0.5, 0.2205], ["Ga", 0.6667, 0.8333, 0.2205], ["Ga", 0.5, 0.0, 0.2205], ["Ga", 0.6667, 0.3333, 0.2205], ["Ga", 0.8333, 0.6667, 0.2205], ["Ga", 0.8333, 0.1667, 0.2205], ["N", 0.1667, 0.6667, 0.2341], ["N", 0.3333, 1.0, 0.2341], ["N", 0.1667, 0.1667, 0.2341], ["N", 0.3333, 0.5, 0.2341], ["N", 0.5, 0.8333, 0.2341], ["N", 0.5, 0.3333, 0.2341], ["N", 0.6667, 0.6667, 0.2341], ["N", 0.8333, 1.0, 0.2341], ["N", 0.6667, 0.1667, 0.2341], ["N", 0.8333, 0.5, 0.2341], ["N", 0.0, 0.8333, 0.2341], ["N", 1.0, 0.3333, 0.2341], ["H", 0.3333, 1.0, 0.2557], ["H", 0.1667, 0.1667, 0.2557], ["H", 0.3333, 0.5, 0.2557], ["H", 0.5, 0.8333, 0.2557], ["H", 0.6667, 0.6667, 0.2557], ["H", 0.6667, 0.1667, 0.2557], ["H", 0.8333, 0.5, 0.2557], ["H", 0.0, 0.8333, 0.2557], ["H", 1.0, 0.3333, 0.2557], ["O", 0.2928, 0.4287, 0.8138], ["O", 0.6576, 0.6353, 0.6755], ["O", 0.8197, 0.991, 0.7359], ["O", 0.9857, 0.692, 0.7826], ["O", 0.0106, 0.4452, 0.8551], ["O", 0.5337, 0.8291, 0.7474], ["In", 0.4048, 0.1436, 0.7085], ["O", 0.0714, 0.9609, 0.8668], ["O", 0.206, 0.5877, 0.915], ["O", 0.6548, 0.7964, 0.6325], ["Al", 0.6347, 0.238, 0.833], ["O", 0.1851, 0.8173, 0.8319], ["O", 0.5109, 0.305, 0.9121], ["O", 0.8346, 0.1443, 0.6341], ["Al", 0.94, 0.0089, 0.8775], ["In", 0.7683, 0.5872, 0.7706], ["In", 0.6381, 0.9522, 0.7099], ["O", 0.4918, 0.079, 0.8523], ["In", 0.5557, 0.1801, 0.7666], ["O", 0.9511, 0.9682, 0.6359], ["O", 0.6709, 0.3333, 0.962], ["O", 0.7657, 0.2479, 0.9143], ["Al", 0.869, 0.4454, 0.7208], ["O", 0.8069, 0.9033, 0.6801], ["O", 0.9872, 0.4383, 0.7655], ["Al", 0.0727, 0.8301, 0.8886], ["O", 0.9843, 0.789, 0.6855], ["Al", 0.1627, 0.4957, 0.9465], ["O", 0.6756, 0.8459, 0.958], ["O", 0.4215, 0.3514, 0.6977], ["O", 0.7246, 0.1427, 0.7776], ["O", 0.7684, 0.7942, 0.7875], ["Al", 0.52, 0.342, 0.9484], ["O", 0.5547, 0.2198, 0.6793], ["O", 0.159, 0.6484, 0.6772], ["O", 0.5372, 0.5552, 0.8395], ["O", 0.5499, 0.4682, 0.7764], ["In", 0.4433, 0.3663, 0.8127], ["O", 0.5053, 0.0381, 0.7283], ["O", 0.2952, 0.6467, 0.9639], ["O", 0.8202, 0.1765, 0.9631], ["Al", 0.8175, 0.3213, 0.9475], ["In", 0.7169, 0.7497, 0.8301], ["O", 0.162, 0.832, 0.6351], ["O", 0.0641, 0.153, 0.6809], ["In", 0.7586, 0.7641, 0.9277], ["O", 0.7592, 0.1831, 0.8472], ["O", 0.9989, 0.391, 0.7116], ["Al", 0.8944, 0.0718, 0.6616], ["In", 0.5335, 0.4548, 0.8818], ["Al", 0.4057, 0.8795, 0.7488], ["O", 0.9813, 0.8412, 0.9169], ["O", 0.7783, 0.3782, 0.8112], ["O", 0.0312, 0.1918, 0.8648], ["O", 0.9886, 0.6531, 0.8794], ["In", 0.164, 0.4131, 0.7801], ["In", 0.3494, 0.7928, 0.8119], ["O", 0.6717, 0.6507, 0.8928], ["O", 0.2828, 0.5016, 0.6775], ["O", 0.8653, 0.7288, 0.9634], ["O", 0.1585, 0.3653, 0.6333], ["In", 0.1569, 0.0702, 0.764], ["In", 0.5806, 0.1793, 0.8929], ["Al", 0.7818, 0.7781, 0.6527], ["Al", 0.0795, 0.6284, 0.7635], ["Al", 0.2104, 0.2554, 0.876], ["Al", 0.3638, 0.5349, 0.8445], ["O", 0.4018, 0.9501, 0.7814], ["O", 0.2532, 0.9471, 0.6909], ["Al", 0.1874, 0.194, 0.9457], ["O", 0.8409, 0.6761, 0.6337], ["O", 0.7932, 0.1275, 0.6873], ["O", 0.1269, 0.9862, 0.8039], ["O", 0.499, 0.215, 0.8078], ["O", 0.4666, 0.4652, 0.6368], ["Al", 0.0313, 0.8603, 0.9513], ["O", 0.6997, 0.637, 0.7333], ["O", 0.217, 0.6346, 0.7848], ["O", 0.5401, 0.4993, 0.9602], ["O", 0.7301, 0.3803, 0.7472], ["O", 0.1689, 0.3406, 0.9595], ["Al", 0.8613, 0.3107, 0.7887], ["In", 0.6267, 0.9672, 0.8571], ["In", 0.6965, 0.9325, 0.7774], ["O", 0.8383, 0.9761, 0.9091], ["O", 0.9891, 0.4611, 0.9594], ["O", 0.2785, 0.1519, 0.6383], ["In", 0.6871, 0.1845, 0.6553], ["O", 0.4943, 0.9754, 0.9569], ["In", 0.7004, 0.0197, 0.9327], ["O", 0.0195, 0.5054, 0.6329], ["O", 0.6933, 0.3542, 0.6333], ["O", 0.2348, 0.7636, 0.735], ["O", 0.1683, 0.8346, 0.9617], ["In", 0.8629, 0.5144, 0.849], ["O", 0.4717, 0.8065, 0.6851], ["O", 0.7961, 0.9294, 0.8533], ["O", 0.9813, 0.2804, 0.808], ["O", 0.0586, 0.9095, 0.7347], ["O", 0.2398, 0.8498, 0.8968], ["O", 0.3255, 0.4392, 0.8763], ["In", 0.9587, 0.6146, 0.6598], ["In", 0.6149, 0.4285, 0.6679], ["In", 0.2726, 0.3135, 0.6624], ["O", 0.5587, 0.972, 0.8985], ["In", 0.2786, 0.0353, 0.84], ["O", 0.0628, 0.0295, 0.9628], ["Al", 0.1739, 0.5231, 0.6496], ["O", 0.1873, 0.19, 0.9099], ["O", 0.8102, 0.4635, 0.6866], ["In", 0.3183, 0.8131, 0.9345], ["In", 0.3381, 0.8498, 0.6598], ["O", 0.3477, 0.2136, 0.9616], ["O", 0.5705, 0.8583, 0.8176], ["In", 0.4878, 0.6542, 0.6596], ["O", 0.9876, 0.6251, 0.7296], ["Al", 0.1089, 0.802, 0.7144], ["Al", 0.035, 0.8035, 0.8126], ["In", 0.4813, 0.4827, 0.7355], ["In", 0.1206, 0.9719, 0.6593], ["O", 0.5053, 0.0056, 0.6357], ["Al", 0.9496, 0.2711, 0.8448], ["O", 0.6516, 0.3643, 0.8606], ["O", 0.3681, 0.1815, 0.7501], ["In", 0.2122, 0.5656, 0.7131], ["O", 0.3064, 0.5019, 0.7428], ["O", 0.3272, 0.6696, 0.6329], ["O", 0.8727, 0.6937, 0.8302], ["O", 0.3252, 0.2335, 0.8512], ["In", 0.8505, 0.8252, 0.7176], ["O", 0.3355, 0.6747, 0.849], ["In", 0.1656, 0.6317, 0.8755], ["In", 0.976, 0.1952, 0.7199], ["O", 0.1011, 0.2201, 0.7555]]}, "definitions": "The barrier for holes is the channel's valence edge less the insulator's, and that for electrons is the insulator's conduction edge less the channel's. By our own rule, the glass's valence edge passes over one filled level for every 20 anions, which in oxides usually puts it 0.2 to 0.7 eV under the highest, and with nitrogen can put it further. Its conduction edge passes over up to as many empty levels that are spread over fewer than ten atoms.", "run_times": ["r²SCAN and HSE06 on the channel's crystal (4 atoms): 11 s on 16 vCPUs (Intel Xeon).", "melt, quench and vibrations of the glass with PET-MAD, 6 runs (120 atoms): 2,015 to 5,563 s each on 4 vCPUs (AMD EPYC).", "r²SCAN relaxation of the glass in the DFT code, 6 runs (120 atoms): 135 to 402 s each on 16 vCPUs (Intel Xeon).", "levels of the glass in the DFT code, once with HSE06 and twice with dielectric-dependent PBE0, 6 runs (120 atoms): 400 to 632 s each on 16 vCPUs (Intel Xeon).", "melt and quench of the insulator on the channel with PET-MAD, 10 runs (302 atoms): 809 to 1,799 s each on 16 vCPUs (AMD EPYC, Intel Xeon).", "r²SCAN relaxation of the stack in the DFT code, 10 runs (392 atoms): 377 to 898 s each on 16 vCPUs (Intel Xeon)."]}